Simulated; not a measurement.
{"formula": "BaTh2S5", "space_group": "P2_1/c", "property": "effective masses", "method": {"name": "r²SCAN+rVV10 without spin–orbit coupling or phonons, as the bare bands' conductivity masses, averaged over each edge's carriers at 300 K", "program": "The DFT code and BoltzTraP2 26.3.1", "known_error": "We have no test on the bands of thorium, whose masses depend strongly on the functional."}, "notes": ["A carrier's mass is the harmonic mean over directions.", "The distance to the next band is the least at one k-point, among the states within 0.1 eV of the edge.", "In reality an actinide's 5f bands are much changed by spin–orbit coupling and by correlation, which are left out, so the figures for any edge that is made of them are only a rough guide.", "The remaining notes are on the crystal's structure and ground state.", "The gap in r²SCAN+rVV10 is typically 20 to 30% too narrow, by our tests."], "structure": {"cell": {"a": 8.628, "b": 7.648, "c": 12.095, "beta": 90.34}, "sites": [["Ba", "4e", 0.0093, 0.0509, 0.3319], ["Th", "4e", 0.252, 0.5695, 0.491], ["Th", "4e", 0.4983, 0.5213, 0.1784], ["S", "4e", 0.0374, 0.1764, 0.0778], ["S", "4e", 0.2725, 0.6913, 0.7165], ["S", "4e", 0.2831, 0.1658, 0.812], ["S", "4e", 0.2882, 0.5474, 0.9981], ["S", "4e", 0.4593, 0.1608, 0.1003]], "relaxed_in": "r²SCAN+rVV10", "starting_structure": "a calculated one from the Materials Project"}, "values": {"electron_mass_mₑ": 0.88, "electron_masses_by_direction_mₑ": {"at 5° from [10−1]": 0.81, "along b": 0.86, "at 14° from [101]": 1.0}, "electron_density_of_states_mass_mₑ": 0.85, "effective_density_of_conduction_states_at_300_K_per_cm3": 2e+19, "conduction_bottom_at": "Γ", "distance_to_the_next_conduction_band_eV": 0.25, "hole_mass_mₑ": 0.96, "hole_masses_by_direction_mₑ": {"along b": 0.72, "at 13° from [101]": 1.0, "at 22° from a": 1.3}, "hole_density_of_states_mass_mₑ": 0.9, "effective_density_of_valence_states_at_300_K_per_cm3": 2.2e+19, "valence_top_at": "Γ", "distance_to_the_next_valence_band_eV": 0.05}, "ground_state": {"method": "r²SCAN+rVV10", "program": "dft", "energy_above_hull_meV_per_atom": 0, "magnetic_order": "none"}, "run_times": {"this_property": ["r²SCAN+rVV10 single point with band energies, 6 runs (32 atoms, 18 k-points): from 27 s (bands at 25 k-points) to 1.8 min (bands at 165 k-points) on 16 vCPUs (AMD EPYC), summing to 7.8 min.", "BoltzTraP2, band interpolation and Boltzmann transport (32 atoms, 8 bands, 498 irreducible k-points): 11 s on 4 vCPUs (AMD EPYC).", "Together these used 2.1 vCPU-hours."]}}